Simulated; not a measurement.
{"material": "amorphous Hf₀.₉Er₀.₁O₁.₉₅ on GaN", "family": "amorphous insulators on GaN and silicon carbide", "design": {"channel": "GaN", "host": "Hf", "guest": "Er", "share": 0.1, "nitrogen": 0}, "what": "one cell of amorphous Hf₀.₉Er₀.₁O₁.₉₅", "formula": "Er4Hf31O68", "method": "Quenched from the melt with the learned potential PET-MAD, which also gave the vibrations, and relaxed with its cell in r²SCAN (our DFT code). The gap with vibrations is from one snapshot, so its difference from the gap at rest is noisy. A gap is at Γ. It passes over one filled level for every 20 anions, and up to as many empty ones that are spread over fewer than ten atoms. The optical permittivity is from r²SCAN in VASP.", "check_against_measurements": {"summary": "Barriers for holes were compared with 18 photoemission values from three groups, mostly of simple oxides on GaN. A change of insulator within one group's values was 0.63 eV off, against 1.03 eV for predicting no change, but among the metal oxides alone it was hardly better than predicting no change. Barriers for electrons failed the same check (1.6 eV off, no better than no change), and oxynitrides, the interface's own dipole and the other properties are unchecked.", "properties": {"barrier for holes": {"bar": "missed, with an error in a change of 0.63 eV, where 0.5 was allowed and predicting no change gives 1.03", "least_change_taken_as_resolved": "0.65 eV"}}, "failed": {"barrier for electrons": "an error in a change of 1.63 eV, against a bar of 0.50 and 1.60 for predicting no change"}}, "known_limit": "Against 12 measured cases on GaN and SiC, ten of this method's conduction edges were within about 0.8 eV, as often high as low. MgO's was about 3 eV too low, and that of an oxide of Al and Ti 1.5 eV too high. So a change in the barrier for electrons between insulators was no better than predicting none. Where our DFT code holds a lanthanide's 4f shell in the core, it uses pslibrary's PAW files with an added f projector. That projector was set by agreement with VASP, so a repeat in VASP isn't wholly independent.", "caveats": ["The learned potential treated Er as Y. DFT has Er with its 4f shell in the core, so the edges leave out any 4f levels.", "By our own rule, a cell is partly crystallised if its cations' strongest Bragg peak is over half a perfect crystal's. Glassy ones have 0.15 to 0.4 of it, and some lie between.", "The hybrid's gaps of these glasses can miss those of real films by about 2 eV either way. Silica's is 9.9 eV against a measured 8.9 (Afanas'ev and Stesmans, 2000), and MgO's barriers on GaN are 2.3 eV for holes and 0.1 for electrons, against a measured 1.2 and 2.8 (Supardan and colleagues, 2019)."], "quench_ps": 13.8, "partly_crystallised": false, "density_g_cm3": 9.305, "optical_permittivity_zz": 4.161, "gap_ev": {"r2scan": 4.824, "hse06": 5.896, "dielectric_dependent_pbe0": 6.559, "dielectric_dependent_pbe0_with_vibrations": 6.083}, "cations": {"Er": {"anions_around": 7.25, "median_bond_angstrom": 2.276}, "Hf": {"anions_around": 6.645, "median_bond_angstrom": 2.112}}, "largest_force_left_ev_angstrom": 0.179, "structure_from_learned_potential": {"lattice_angstrom": [[10.96, 0.0, 0.0], [0.0, 10.96, 0.0], [0.0, 0.0, 10.96]], "sites_fractional": [["O", 0.8493, 0.1239, 0.0601], ["O", 0.1012, 0.594, 0.8499], ["O", 0.1546, 0.974, 0.057], ["Hf", 0.6669, 0.3423, 0.1877], ["O", 0.9722, 0.5478, 0.6109], ["O", 0.4951, 0.5223, 0.8487], ["Hf", 0.4421, 0.1378, 0.5248], ["O", 0.8145, 0.0446, 0.3577], ["O", 0.4806, 0.3304, 0.2029], ["Hf", 0.1337, 0.4979, 0.6964], ["O", 0.4034, 0.9181, 0.9204], ["O", 0.3169, 0.436, 0.0391], ["O", 0.0306, 0.9614, 0.5183], ["Er", 0.4161, 0.803, 0.0924], ["O", 0.863, 0.0177, 0.8296], ["Hf", 0.1777, 0.5766, 0.0243], ["O", 0.6421, 0.9271, 0.0609], ["Hf", 0.1654, 0.1984, 0.7193], ["O", 0.2802, 0.1175, 0.8695], ["Hf", 0.7245, 0.1424, 0.7389], ["Hf", 0.6811, 0.6982, 0.6021], ["O", 0.5966, 0.8164, 0.4805], ["Hf", 0.6232, 0.4006, 0.5103], ["O", 0.3698, 0.9696, 0.5448], ["O", 0.5394, 0.2402, 0.8026], ["Hf", 0.4193, 0.8703, 0.384], ["O", 0.5715, 0.7624, 0.7359], ["O", 0.6919, 0.4418, 0.3456], ["O", 0.3372, 0.217, 0.6502], ["O", 0.6031, 0.0735, 0.6006], ["Hf", 0.2148, 0.2771, 0.0017], ["O", 0.2914, 0.6426, 0.1552], ["Hf", 0.203, 0.8848, 0.5599], ["O", 0.8274, 0.2699, 0.8193], ["Hf", 0.4665, 0.0906, 0.8941], ["O", 0.0876, 0.4061, 0.0304], ["O", 0.2504, 0.2008, 0.161], ["Hf", 0.9604, 0.1306, 0.4567], ["Er", 0.9032, 0.3193, 0.9994], ["O", 0.838, 0.0649, 0.6047], ["Er", 0.664, 0.5512, 0.9586], ["Hf", 0.6714, 0.8436, 0.8988], ["Hf", 0.1975, 0.034, 0.2327], ["Hf", 0.9445, 0.9202, 0.6897], ["O", 0.8171, 0.7739, 0.7657], ["Hf", 0.9058, 0.74, 0.1857], ["O", 0.8172, 0.5832, 0.2144], ["O", 0.0615, 0.184, 0.9328], ["Hf", 0.4062, 0.5002, 0.1881], ["Hf", 0.4082, 0.7012, 0.8083], ["Hf", 0.6976, 0.9739, 0.4802], ["Hf", 0.8546, 0.4083, 0.6972], ["O", 0.0305, 0.858, 0.8728], ["O", 0.0654, 0.1341, 0.3086], ["O", 0.33, 0.156, 0.3715], ["O", 0.2089, 0.4556, 0.5367], ["O", 0.5826, 0.5467, 0.1574], ["O", 0.2254, 0.9094, 0.3692], ["O", 0.0367, 0.3443, 0.7209], ["O", 0.7464, 0.8116, 0.264], ["O", 0.8562, 0.5131, 0.8605], ["O", 0.0086, 0.7269, 0.3339], ["O", 0.0712, 0.4487, 0.3019], ["O", 0.2792, 0.7272, 0.9431], ["O", 0.5435, 0.0168, 0.3708], ["O", 0.8218, 0.8328, 0.5516], ["Hf", 0.659, 0.6501, 0.3103], ["O", 0.6259, 0.0117, 0.8322], ["O", 0.3183, 0.7366, 0.4905], ["O", 0.7025, 0.3716, 0.0167], ["O", 0.4905, 0.7374, 0.2729], ["O", 0.3816, 0.9668, 0.2097], ["O", 0.557, 0.5906, 0.4774], ["O", 0.8562, 0.3297, 0.2008], ["O", 0.0207, 0.6682, 0.0568], ["O", 0.7234, 0.295, 0.6206], ["O", 0.7913, 0.7231, 0.994], ["O", 0.4618, 0.1513, 0.0515], ["O", 0.3462, 0.468, 0.3532], ["O", 0.9171, 0.9158, 0.1228], ["O", 0.1151, 0.1948, 0.5447], ["Hf", 0.7583, 0.0076, 0.1762], ["Hf", 0.3626, 0.5609, 0.5105], ["O", 0.5425, 0.7229, 0.9589], ["O", 0.0635, 0.77, 0.6343], ["O", 0.3172, 0.5771, 0.702], ["O", 0.709, 0.5235, 0.6563], ["Hf", 0.8999, 0.4416, 0.3312], ["O", 0.5459, 0.257, 0.4298], ["Hf", 0.4244, 0.3777, 0.7658], ["Hf", 0.9763, 0.0215, 0.9797], ["Hf", 0.9533, 0.7056, 0.4994], ["Er", 0.1892, 0.3184, 0.3853], ["O", 0.2455, 0.3571, 0.8159], ["O", 0.9078, 0.3129, 0.464], ["O", 0.2897, 0.8284, 0.7265], ["O", 0.7958, 0.6231, 0.4516], ["Hf", 0.2215, 0.9188, 0.8717], ["O", 0.1263, 0.0096, 0.7246], ["O", 0.4623, 0.4186, 0.5972], ["Hf", 0.9387, 0.6831, 0.8827], ["Hf", 0.4649, 0.148, 0.2357], ["O", 0.6506, 0.1602, 0.2051]]}, "structure_after_r2scan": {"lattice_angstrom": [[10.845, 0.163, -0.254], [0.163, 10.808, -0.054], [-0.254, -0.054, 11.107]], "sites_fractional": [["O", 0.8455, 0.1394, 0.0551], ["O", 0.1049, 0.5814, 0.8558], ["O", 0.1526, 0.9665, 0.0494], ["Hf", 0.6654, 0.3455, 0.1807], ["O", 0.9494, 0.593, 0.6619], ["O", 0.5057, 0.5197, 0.8555], ["Hf", 0.443, 0.1249, 0.5352], ["O", 0.8122, 0.0537, 0.3502], ["O", 0.4811, 0.3444, 0.226], ["Hf", 0.1278, 0.5185, 0.6867], ["O", 0.3978, 0.9236, 0.9272], ["O", 0.3242, 0.4454, 0.0663], ["O", 0.0556, 0.8677, 0.5684], ["Er", 0.4075, 0.8051, 0.0852], ["O", 0.8353, 0.0115, 0.8333], ["Hf", 0.1857, 0.5789, 0.0292], ["O", 0.6275, 0.9688, 0.0309], ["Hf", 0.1679, 0.2062, 0.7227], ["O", 0.2823, 0.1105, 0.8601], ["Hf", 0.7151, 0.1468, 0.7394], ["Hf", 0.7079, 0.7055, 0.6097], ["O", 0.6128, 0.795, 0.4636], ["Hf", 0.6148, 0.3955, 0.4999], ["O", 0.3866, 0.952, 0.5433], ["O", 0.5473, 0.2393, 0.8075], ["Hf", 0.4297, 0.868, 0.373], ["O", 0.5734, 0.7546, 0.7303], ["O", 0.7089, 0.4191, 0.352], ["O", 0.3454, 0.2109, 0.6581], ["O", 0.622, 0.068, 0.5881], ["Hf", 0.2313, 0.2816, 0.0206], ["O", 0.2873, 0.6604, 0.1648], ["Hf", 0.238, 0.8369, 0.5508], ["O", 0.8301, 0.2684, 0.8231], ["Hf", 0.471, 0.0907, 0.912], ["O", 0.0951, 0.4151, 0.0521], ["O", 0.2411, 0.1999, 0.1865], ["Hf", 0.9557, 0.136, 0.4553], ["Er", 0.9076, 0.3319, 0.0051], ["O", 0.8576, 0.0666, 0.599], ["Er", 0.6645, 0.5611, 0.9795], ["Hf", 0.6674, 0.852, 0.8834], ["Hf", 0.1933, 0.0205, 0.2292], ["Hf", 0.9362, 0.9202, 0.6964], ["O", 0.8088, 0.7796, 0.7609], ["Hf", 0.9014, 0.7539, 0.1692], ["O", 0.8121, 0.5969, 0.207], ["O", 0.0655, 0.197, 0.9639], ["Hf", 0.4074, 0.5202, 0.2263], ["Hf", 0.4154, 0.6925, 0.8103], ["Hf", 0.7082, 0.968, 0.4646], ["Hf", 0.849, 0.4127, 0.7131], ["O", 0.0298, 0.8426, 0.8551], ["O", 0.0634, 0.1101, 0.318], ["O", 0.3243, 0.1498, 0.3874], ["O", 0.212, 0.4058, 0.5628], ["O", 0.5864, 0.5426, 0.1617], ["O", 0.2358, 0.8951, 0.3645], ["O", 0.0312, 0.3554, 0.7118], ["O", 0.7335, 0.831, 0.2415], ["O", 0.8442, 0.51, 0.8749], ["O", 0.9888, 0.7899, 0.3226], ["O", 0.0348, 0.5472, 0.3828], ["O", 0.288, 0.7194, 0.9394], ["O", 0.5455, 0.0136, 0.3676], ["O", 0.8305, 0.8351, 0.5485], ["Hf", 0.6614, 0.6636, 0.3057], ["O", 0.6015, 0.0093, 0.8046], ["O", 0.3674, 0.7214, 0.4805], ["O", 0.6981, 0.3715, 0.0142], ["O", 0.4929, 0.7409, 0.2548], ["O", 0.3796, 0.972, 0.2045], ["O", 0.5141, 0.5441, 0.4026], ["O", 0.8641, 0.3477, 0.1931], ["O", 0.0201, 0.6714, 0.0535], ["O", 0.7353, 0.2939, 0.6127], ["O", 0.7914, 0.7332, 0.9847], ["O", 0.4226, 0.1874, 0.0526], ["O", 0.2892, 0.4568, 0.3488], ["O", 0.9107, 0.9261, 0.1013], ["O", 0.1159, 0.1573, 0.5535], ["Hf", 0.7528, 0.0193, 0.1612], ["Hf", 0.3376, 0.5399, 0.506], ["O", 0.545, 0.7335, 0.9591], ["O", 0.1621, 0.6547, 0.5535], ["O", 0.3192, 0.5646, 0.711], ["O", 0.703, 0.5248, 0.6335], ["Hf", 0.8878, 0.4599, 0.332], ["O", 0.5345, 0.2475, 0.4348], ["Hf", 0.4223, 0.3807, 0.765], ["Hf", 0.9706, 0.0379, 0.9685], ["Hf", 0.982, 0.7007, 0.4735], ["Er", 0.1763, 0.2957, 0.399], ["O", 0.2557, 0.3502, 0.835], ["O", 0.9562, 0.3141, 0.4342], ["O", 0.2847, 0.8286, 0.7285], ["O", 0.8023, 0.6251, 0.4419], ["Hf", 0.2149, 0.9259, 0.8704], ["O", 0.0806, 0.0406, 0.7706], ["O", 0.465, 0.4257, 0.5989], ["Hf", 0.9395, 0.6757, 0.8766], ["Hf", 0.4502, 0.1645, 0.2464], ["O", 0.6354, 0.1638, 0.1981]]}, "run_times": ["r²SCAN and HSE06 on the channel's crystal in our DFT code (4 atoms): 11 s on 16 vCPUs (Intel Xeon).", "melt, quench and vibrations of the glass with PET-MAD, 6 runs (103 atoms): 1,896 to 2,025 s each on 4 vCPUs (AMD EPYC).", "r²SCAN relaxation of the glass in our DFT code, 6 runs (103 atoms): 362 to 1,810 s each on 16 vCPUs (Intel Xeon).", "levels of the glass in our DFT code, once with HSE06 and twice with dielectric-dependent PBE0, 6 runs (103 atoms): 726 to 2,652 s each on 16 vCPUs (Intel Xeon).", "melt and quench of the insulator on the channel with PET-MAD, 10 runs (283 atoms): 1,047 to 1,320 s each on 16 vCPUs (AMD EPYC, Intel Xeon).", "r²SCAN relaxation of the stack in our DFT code, 10 runs (373 atoms): 425 to 1,900 s each on 16 vCPUs (AMD EPYC, Intel Xeon)."]}